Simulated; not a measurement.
{"formula": "RbTl2SbO4", "space_group": "Cm", "property": "band gap", "method": {"name": "HSE06, without phonons or spin–orbit coupling, but for the values that name the coupling", "program": "dft", "known_error": "In our tests on 31 oxides and halides of Zn, Cd, Ga, In, Ge, Sn or Sb, HSE06's gap was nearly always narrower than the measured one, by 0.55 eV on average."}, "notes": ["The change that spin–orbit coupling makes to the gap is from HSE06 made self-consistent with it.", "Coordinates of k are in the reciprocal axes of the conventional cell."], "structure": {"cell": {"a": 10.893, "b": 6.105, "c": 6.945, "beta": 128.65}, "sites": [["Rb", "2a", 0, 0, 0], ["Tl", "2a", 0.2152, 0, 0.7375], ["Tl", "2a", 0.4987, 0, 0.4152], ["Sb", "2a", 0.758, 0, 0.2082], ["O", "2a", 0.5569, 0, 0.1229], ["O", "2a", 0.9199, 0, 0.5492], ["O", "4b", 0.2848, 0.2465, 0.0798]], "relaxed_in": "r²SCAN", "starting_structure": "a calculated one from the Alexandria database"}, "values": {"band_gap_eV": 3.32, "gap_type": "direct", "valence_top_at": "zone-boundary point k = (1, 0, −0.5)", "conduction_bottom_at": "zone-boundary point k = (1, 0, −0.5)", "least_direct_gap_eV": 3.32, "band_gap_with_spin_orbit_eV": 3.26, "least_direct_gap_with_spin_orbit_eV": 3.26}, "ground_state": {"method": "r²SCAN", "program": "dft", "energy_above_hull_meV_per_atom": 73, "band_gap_eV": 2.68, "band_gap_with_spin_orbit_eV": 2.63, "magnetic_order": "none"}, "notes_on_the_results": {"notes": ["The remaining notes are on the crystal's structure and ground state.", "The crystal's relaxation began in space group P1 with 8 atoms in the primitive cell, and ended within 0.03 Å of the higher symmetry of space group Cm."]}, "run_times": {"this_property": ["HSE06 single point with band energies, 2 runs (8 atoms, bands at 1 k-point): 12 s (3×3×3 k-mesh) and 22 s (4×4×4 k-mesh) on 16 vCPUs (Intel Xeon).", "HSE06+SOC single point with band energies (8 atoms, 3×3×3 k-mesh, bands at 1 k-point): 39 s on 16 vCPUs (AMD EPYC).", "Together these used 19 vCPU-minutes."]}}